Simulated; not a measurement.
{"formula": "Ni2IrZn4", "space_group": "I4/mmm", "property": "Mössbauer parameters", "of": {"nucleus": "193Ir"}, "method": {"name": "r²SCAN", "program": "dft", "known_error": "These runs use's own PAW data, which differ from the ground state's."}, "notes": ["Spin–orbit coupling is left out, which can move the gradients at and beside Ir. In our tests it moved some heavy elements' by next to nothing, and Bi's in Bi₂Se₃ by over half."], "values": {"sites": {"Ir": {"isomer_shift_mm_per_s": -0.21, "quadrupole_splitting_mm_per_s": 1.7, "Vzz_1e21_V_per_m2": 11.0, "asymmetry": 0, "Vzz_axis": "along c"}}}, "structure": {"cell": {"a": 5.613, "c": 6.114}, "sites": [["Ni", "4c", 0, 0.5, 0], ["Ir", "2a", 0, 0, 0], ["Zn", "8f", 0.25, 0.25, 0.25]], "relaxed_in": "r²SCAN", "starting_structure": "a calculated one from the Alexandria database"}, "ground_state": {"method": "r²SCAN", "program": "dft", "energy_above_hull_meV_per_atom": 37, "magnetic_order": "none"}, "notes_on_the_results": {"notes": ["The parameters are for atoms at rest. Velocities are for the γ ray of 73 keV. The splitting has the sign of eQVzz, for the ground level's tabulated quadrupole moment Q of +751 mb (Stone, IAEA, INDC(NDS)-0833, 2021).", "By Löwdin's projections in the DFT code, Ir's d orbitals hold 8.58 electrons, and dxy + dx²−y² − (dxz + dyz)/2 − dz² is −0.18, with z along the axis of Vzz. These counts move charge from anions to cations, so they compare only between sites with like neighbours, and to about 0.03 electron. A positive imbalance makes Vzz more positive, but uneven p orbitals, which aren't counted, often outweigh it.", "The isomer shift is against Ir metal, from the density at the nucleus by a straight line that is fitted to the measured shifts of 7 sites. So few sites make the known error itself unsure, and five of them are complex ions, which we calculated in salts of our own choice."]}, "run_times": {"this_property": ["r²SCAN single point with electric field gradients (7 atoms, 16×16×16 k-mesh): 22 s on 4 vCPUs (Intel Xeon).", "r²SCAN single point with electric field gradients on a coarser k-mesh as a check (7 atoms, 1,944 k-points): 49 s on 4 vCPUs (Intel Xeon).", "r²SCAN single point (7 atoms, 10×10×10 k-mesh): 20 s on 4 vCPUs (AMD EPYC).", "Together these used 6.1 vCPU-minutes."]}}